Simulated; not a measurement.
{"formula": "Ca3AlP3", "space_group": "Pnma", "property": "orbital make-up of the electronic states", "method": {"name": "r²SCAN, with Löwdin's projections of the states", "program": "our DFT code", "known_error": "In our tests on 61 crystals, our DFT code and VASP agreed within 0.05 eV on a centre and 1 point on a share nine times in ten, but another choice of orbitals often changes a share by 10 to 60% of itself, and typically moves a centre by 0.1 eV, or by 0.3 for an early metal's d and 0.7 for a metal's p."}, "notes": ["Our DFT code projects the states on free atoms' orbitals, made orthogonal by Löwdin's method, and our own script averages over energy, so counts and shares are approximate.", "A shell's centre is the mean energy of the middle 80% of its filled states, over all its element's atoms, and its marks are the means around their 10% and 90% points. Its count includes its share of the bonds, so a formally empty shell has one too.", "Energies are from the valence-band top, and states are counted down to −17 eV. A shell may have gaps between its marks, so its centre is a mean and needn't be a level. Weight in a distant band can pull a mark far out, and the centre too.", "The shares of the highest filled and the lowest empty state are means over any states that are degenerate with them. Those within 0.3 eV can differ, since a flatter band nearby can outweigh that state.", "The rest of the states lies in shells that aren't named, such as most elements' outer s, or in no orbital, as between the atoms. Most metals' empty p shells aren't projected on, so their neighbours' counts and shares take in part of that weight.", "The empty d shell of Ca is projected on for the shares, and not for the counts.", "The d shell of Ca is wide enough to take in part of the neighbours' states, so its weight in the filled states can be too high.", "The remaining notes are on the crystal's structure and ground state.", "The gap in r²SCAN is typically 20 to 30% too narrow, by our tests."], "caution": "The crystal's structure or ground state is in some doubt; see the notes after the results.", "structure": {"cell": {"a": 11.985, "b": 4.072, "c": 13.081}, "sites": [["Ca", "4c", 0.0716, 0.25, 0.1043], ["Ca", "4c", 0.2732, 0.25, 0.2902], ["Ca", "4c", 0.3548, 0.25, 0.001], ["Al", "4c", 0.0568, 0.25, 0.7027], ["P", "4c", 0.0414, 0.25, 0.3506], ["P", "4c", 0.0976, 0.25, 0.8822], ["P", "4c", 0.24, 0.25, 0.6271]], "relaxed_in": "r²SCAN", "starting_structure": "a calculated one from the Alexandria database"}, "values": {"filled_shells": {"Al 3p": {"electrons_per_atom": 2.0, "centre_eV": null, "lower_mark_eV": null, "upper_mark_eV": -1.9}, "P 3p": {"electrons_per_atom": 4.6, "centre_eV": -1.75, "lower_mark_eV": -3.8, "upper_mark_eV": -0.6}}, "shares_within_0.3_eV_of_the_valence_band_top_percent": {"P 3p": 83, "Ca 3d": 13, "Al 3p": 1, "the rest": 3}, "shares_within_0.3_eV_of_the_conduction_band_bottom_percent": {"Ca 3d": 54, "Al 3p": 20, "P 3p": 5, "the rest": 21}, "shares_of_the_highest_filled_state_percent": {"P 3p": 87, "Ca 3d": 10, "Al 3p": 1, "the rest": 2}, "shares_of_the_lowest_empty_state_percent": {"Ca 3d": 56, "Al 3p": 20, "P 3p": 3, "the rest": 21}}, "ground_state": {"method": "r²SCAN", "program": "our DFT code", "energy_above_hull_meV_per_atom": 0, "magnetic_order": "none"}, "notes_on_the_results": {"notes": ["Part of Al 3p lies far down, among the s bands, which pull its lower mark down to −9.8 eV, and can pull its centre too, which comes out at −4.96 eV, so neither is given as a value.", "The remaining notes are on the crystal's structure and ground state.", "Learned potentials relaxed some other structures of this formula and put them higher, and DFT didn't calculate them, so one may still be lower."]}, "run_times": {"this_property": ["Our DFT code, r²SCAN single point with density of states, 2 runs (28 atoms, 54 k-points, 350-point k-mesh for the density of states): 58 to 62 s each on 16 vCPUs (AMD EPYC).", "Of these, the runs added for the analysis of the shells (methods run: r²SCAN) used 17 vCPU-minutes.", "Of these, the runs added for the analysis of the band edges (methods run: r²SCAN) used 15 vCPU-minutes.", "A calculation may also rest on runs that weren't added for it."]}}